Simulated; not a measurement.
{"formula": "NbCuSi", "space_group": "P4/nmm", "property": "plasma frequency and Fermi velocity", "method": {"name": "r²SCAN", "program": "The DFT code and BoltzTraP2 26.3.1", "known_error": "In our tests on 28 metals, its plasma frequencies missed the measured ones by 13% in the median and were mostly too high, most of all in the magnets Fe and FeSn, at 1.7 and 2.6 times the measured."}, "notes": ["BoltzTraP2 interpolated the bands from 3780 irreducible k-points. The sums over the Fermi surface are at 300 K, without spin–orbit coupling. The plasma frequency is Drude's, unscreened. All electrons are taken to have one mean free path λ, which isn't calculated. Correlations that make electrons heavier are left out."], "values": {"plasma_frequency_eV": 2.45, "rms_fermi_velocity_1e5_m_per_s": 4.73, "resistivity_times_mean_free_path_1e-16_ohm_m2": 41.7, "lowest_plasma_frequency_eV": 2.43, "highest_plasma_frequency_eV": 2.46, "resistivity_times_mean_free_path_along_best_axis_1e-16_ohm_m2": 41.0, "resistivity_times_mean_free_path_along_worst_axis_1e-16_ohm_m2": 43.2}, "structure": {"origin_choice": 2, "cell": {"a": 3.561, "c": 6.589}, "sites": [["Nb", "2c", 0.25, 0.25, 0.3625], ["Cu", "2a", 0.75, 0.25, 0], ["Si", "2c", 0.25, 0.25, 0.7597]], "relaxed_in": "r²SCAN", "starting_structure": "a calculated one from the Open Quantum Materials Database"}, "ground_state": {"method": "r²SCAN", "program": "dft", "energy_above_hull_meV_per_atom": 0, "magnetic_order": "none"}, "notes_on_the_results": {"notes": ["The plasma frequency is 2.46 eV in the ab plane and 2.43 along c, with a root mean square of 2.45. On their own k-mesh, these sums have 0.14 states per eV and atom at the Fermi level.", "The resistivity times λ is 41.0 × 10⁻¹⁶ Ω m² in the ab plane and 43.2 along c, with a harmonic mean of 41.7."]}, "run_times": {"this_property": ["r²SCAN single point with band energies, 6 runs (6 atoms, 512 k-points): from 8 s (bands at 90 k-points) to 16 s (bands at 320 k-points) on 4 vCPUs (AMD EPYC), summing to 75 s.", "r²SCAN single point with band energies, 4 runs (6 atoms, 512 k-points): from 8 s (bands at 555 k-points) to 16 s (bands at 1,430 k-points) on 16 vCPUs (AMD EPYC), summing to 50 s.", "BoltzTraP2, band interpolation and Boltzmann transport, 4 runs (6 atoms, 5 bands): from 5 s (90 irreducible k-points) to 16 s (1,430 irreducible k-points) on 4 vCPUs (AMD EPYC), summing to 34 s.", "BoltzTraP2, band interpolation and Boltzmann transport (6 atoms, 5 bands, 3,780 irreducible k-points): 65 s on 32 vCPUs (Intel Xeon).", "Together these used 55 vCPU-minutes."]}}